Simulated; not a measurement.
{"formula": "SrLaMnNbO6", "space_group": "Pc", "property": "band gap", "method": {"name": "HSE06, without phonons or spin–orbit coupling", "program": "dft", "known_error": "In our tests on 44 magnetic insulators of 3d metals, HSE06 missed the measured gap, mostly an edge of absorption, by 0.7 eV on average, and was usually too wide."}, "notes": ["Whether the gap is direct is judged in the zone of the magnetic cell, which is twice as large as the crystal's primitive cell and folds its bands.", "Excitations within a partly filled d shell can absorb light far below this gap.", "The remaining notes are on the crystal's structure and ground state.", "r²SCAN+U can choose the wrong magnetic order, or give one to a crystal that really has none."], "structure": {"cell": {"a": 5.677, "b": 5.791, "c": 9.856, "beta": 125.14}, "sites": [["Sr", "2a", 0, 0.213, 0], ["La", "2a", 0.4795, 0.298, 0.4974], ["Mn", "2a", 0.2411, 0.2454, 0.7497], ["Nb", "2a", 0.7423, 0.2465, 0.2502], ["O", "2a", 0.0763, 0.0562, 0.2983], ["O", "2a", 0.4302, 0.4509, 0.2134], ["O", "2a", 0.5091, 0.0391, 0.7026], ["O", "2a", 0.5792, 0.2791, 0.0122], ["O", "2a", 0.8869, 0.2251, 0.4903], ["O", "2a", 0.994, 0.4798, 0.7977]], "relaxed_in": "r²SCAN+U (U = 1.7 eV on Mn)", "starting_structure": "a calculated one from the Materials Project"}, "values": {"band_gap_eV": 3.43, "gap_type": "indirect, but nearly direct", "least_direct_gap_eV": 3.44, "sizes_of_the_largest_moments_within_atomic_spheres_μB": {"Mn": 4.22}}, "ground_state": {"method": "r²SCAN+U", "program": "dft", "energy_above_hull_meV_per_atom": 0, "band_gap_eV": 2.45, "magnetic_order": "antiferromagnetic"}, "run_times": {"this_property": ["HSE06 single point with band energies (40 atoms, 16 k-points, bands at 3 k-points, spin-polarised): 2.2 min on 32 vCPUs (AMD EPYC)."]}}